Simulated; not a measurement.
{"formula": "Ag7Au4Sb", "space_group": "C2/m", "property": "optical response and colour of a metal", "method": {"name": "r²SCAN", "program": "dft", "known_error": "In our tests on 21 metals, its reflectance near 633 nm missed the measured one by 4 percentage points in the median, but by 19 to 28 in copper, TiN and AuAl₂, and in an earlier test by 38 in VN."}, "notes": ["The spectrum is that of independent particles, without local fields or spin–orbit coupling. The free electrons' damping isn't calculated, but taken as 0.1 eV. The transitions between bands are smeared by 0.1 eV, and their lifetimes, which would smooth peaks and dips, are left out.", "A reflectance is a flat surface's at normal incidence, and the colour is that of its mirror reflection in daylight. They and ε are means over polarisations. The film is free-standing and has that mean ε, and the sunlight is AM1.5G. The sphere is far smaller than the wavelength, and a value for a range is a mean over photon energy.", "r²SCAN puts the filled d bands of Ag and Au too high, so any transitions from them begin too low, in a true metal by some tenths of an eV.", "The lowest plasmon is taken as the first energy at which ε₁ rises through zero with an ε₂ under 2, or under 5 if that zero is sharp."], "values": {"unscreened_plasma_energy_of_free_electrons_eV": 6.04, "least_unscreened_plasma_energy_over_polarisations_eV": 5.66, "polarisation_of_plasmon_and_onset": "none, as they are those of the mean ε", "lowest_plasmon_eV": null, "interband_onset_eV": null, "reflectance_percent": {"450 nm": 63, "550 nm": 76, "633 nm": 78, "650 nm": 79}, "permittivity_at_633_nm": {"ε1": -18, "ε2": 12}, "interband_ε2": {"0.5 eV": 80, "0.75 eV": 61, "1 eV": 48, "1.25 eV": 35, "1.5 eV": 26, "2 eV": 12, "3 eV": 5.8, "5 eV": 4.4}, "plasmonic_quality_−ε1/ε2_at_633_nm": 1.4, "colour_CIELAB": {"L*": 90, "a*": -2, "b*": 10, "C*": 10}, "sunlight_absorbed_by_an_opaque_piece_percent": 24, "daylight_through_a_10_nm_film_percent": 33, "width_of_hyperbolic_range_eV": 0.0, "absorption_of_a_small_sphere_in_water_um2_per_um3": {"400 to 700 nm": 25, "700 to 1350 nm": 2.5}, "mean_interband_ε2_from_800_to_2500_nm": 48}, "structure": {"cell": {"a": 9.319, "b": 4.15, "c": 11.879, "beta": 109.63}, "sites": [["Ag", "2a", 0, 0, 0], ["Ag", "4i", 0.0001, 0, 0.2419], ["Ag", "4i", 0.3318, 0, 0.5911], ["Ag", "4i", 0.3356, 0, 0.838], ["Au", "4i", 0.3316, 0, 0.3241], ["Au", "4i", 0.3323, 0, 0.0808], ["Sb", "2c", 0, 0, 0.5]], "relaxed_in": "r²SCAN", "starting_structure": "a calculated one from the Alexandria database"}, "ground_state": {"method": "r²SCAN", "program": "dft", "energy_above_hull_meV_per_atom": 36, "magnetic_order": "none"}, "notes_on_the_results": {"notes": ["The free electrons' plasma energy is 6.04 eV (6.2 along b, 6.2 at 35° from c and 5.7 at 15° from a). The mean ε₁ first rises through zero at 7.11 eV, but with an ε₂ of 2.9 that is too damped to count as a plasmon. With such a loss a zero counts only if its width is under a fifth of its energy, and this one's width is more than that energy. The mean ε has no plasmon up to 22 eV.", "The mean ε₂ of the transitions between bands is already over 1 at 0.3 eV, the lowest energy that is looked at, so no onset is given.", "At 633 nm, depending on the polarisation, the reflectance runs from 77 to 80%, a contrast of 3 points.", "The absorption of a small sphere of it in water has no strong, clear peak between 0.5 and 5 eV, but rises to 92 μm² per μm³ by 5 eV. The sphere's plasmon needs ε₁ near −3.5 and a small ε₂.", "From 6.61 eV to 7.25 eV, ε₁ is negative for one polarisation and positive for another. But to count as hyperbolic it has to be larger in size than ε₂ in both, and no such range is 0.05 eV wide. Within that stretch it comes nearest at 7.12 eV, where ε is −0.12 + 2.9i along b and 0.13 + 3.0i perpendicular to the bc plane."]}, "run_times": {"this_property": ["r²SCAN single point with independent-particle optics (12 atoms, 288 k-points, 144-point k-mesh for the optics, 178 bands, k·p interpolation between the k-points): 55 s on 16 vCPUs (AMD EPYC)."]}}